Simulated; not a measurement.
{"material": "BaPd2Sb2", "space_group": "I4/mmm (139)", "method": "Plane-wave PAW DFT in our DFT code, on a perfect, fully ordered crystal, which may really be disordered, or stable only at another pressure or temperature. The main method, r²SCAN, relaxed it at 0 K within its space group, and searched its primitive cell for a lower electronic or magnetic state. Its Fermi surface is in r²SCAN, PBEsol, LAK (the meta-GGA of Lebeda, Aschebrock and Kümmel), HSE06 and r²SCAN with spin–orbit coupling, all from that structure and any moments, with no further search. Spin–orbit coupling is left out unless it's named. The interpolated bands were cut into sheets at a row of energies, for a thermal mean at 295 K, and Chambers's formula was summed over the electrons' semiclassical orbits on them, without magnetic breakdown. Except in any section on phonons, the scattering isn't calculated. Every state is assumed to have either the same mean free path λ or the same relaxation time, whose size then cancels from the weak-field Hall coefficient.", "definitions": "The Hall tensor R is that of E = (R B) × J, and is negative for electrons. Its mean is a third of its trace. The Hall density is 1/|eR|, from that mean, and counts the carriers only for a single round pocket. ρλ is the resistivity times an equal path, and its mean is that of the mean conductivity. The Hall mobility is the size of the mean R over the mean resistivity, so in an anisotropic metal it mixes directions. It's left out where the anisotropy is extreme, or puts it above the mobility for every choice of axes. The ballistic conductance is per area of the named plane. x lies along a, y in the plane of a and b, and z at right angles to both.", "tests": "Our tests, as shares of a Hall tensor's largest component (or of 0.5e-10 m³/C, if that is more), for assumed scattering: in the main method, finer meshes and sheets moved about 4,000 metals' tensors at 0 K by a median 0.3%, about one in 100 by over 10%, and the worst by 56%. Our own sum over the triangles stands in for the orbits where the usual sheets failed, where ρλ differs over tenfold between directions, or where the tensors at 0 and 295 K lie very far apart. In PBEsol, VASP with BoltzTraP2 repeated 131 cells of up to 8 atoms within a median 2.5% for equal paths and 5% for equal times, though a tenth were over about 20% off, and the worst 73%. The finer settings moved the mean transverse magnetoresistance at 100 T nm by a median 0.3% of itself and up to 20%, where it's over 0.001%. HSE06's k-mesh is twice as coarse as the others', and neither it nor the phonons' meshes were tested.", "lab_check": "Our Hall coefficients missed their lab check, which was fixed beforehand for equal paths. In 15 nonmagnetic compounds at room temperature, two of them silicides and none an aluminide, the main method's differed from the measured ones by a median 59%, with one sign wrong, and 5 of 14 elements' signs were wrong too. For equal times the compounds' differed by 57%, with no sign wrong. With the phonons' own scattering they differed by 39%, with no sign wrong, in the 14 that gave a value. Most of the measurements are of films or were read off figures, and three doubtful ones were left out. Other studies of three of our worst misses, which we looked for only afterwards, differ from those used by up to tenfold and lie nearer to ours, so these figures may overstate our errors up to twofold.", "doubts": ["Dispersion may matter to its structure, and was left out, so any weakly bound layers or chains may lie too far apart.", "Some of these results are doubtful; see the notes after them."], "with_the_phonons'_scattering": "Its phonons weren't calculated, so its stability is unchecked too.", "Hall_coefficient_at_295_K_for_assumed_scattering_1e-10_m3_C": {"r²SCAN": {"equal_mean_free_paths": {"field along a": 1.01, "field along c": -0.877, "mean": 0.381}, "equal_relaxation_times": {"field along a": 2.59, "field along c": -0.835, "mean": 1.45}}, "PBEsol": {"equal_mean_free_paths": {"field along a": 1.15, "field along c": -1.04, "mean": 0.418}, "equal_relaxation_times": {"field along a": 2.63, "field along c": -0.996, "mean": 1.42}}, "LAK": {"equal_mean_free_paths": {"field along a": 0.977, "field along c": -0.689, "mean": 0.421}, "equal_relaxation_times": {"field along a": 2.43, "field along c": -0.657, "mean": 1.4}}, "HSE06": {"equal_mean_free_paths": {"field along a": 0.955, "field along c": -0.638, "mean": 0.424}, "equal_relaxation_times": {"field along a": 2.44, "field along c": -0.605, "mean": 1.43}}, "r²SCAN with spin–orbit coupling": {"equal_mean_free_paths": {"field along a": 1.04, "field along c": -0.908, "mean": 0.392}, "equal_relaxation_times": {"field along a": 2.53, "field along c": -0.946, "mean": 1.37}}}, "its_mean_for_equal_paths": {"sign": "All 5 methods with a value have it positive, though they share that assumption.", "range_across_methods_1e-10_m3_C": 0.043, "as_percent_of_their_mean_size": 11.0}, "from_that_mean": {"r²SCAN": {"sign": "as of holes", "Hall_density_1e22_per_cm3": 16.4, "Hall_density_per_atom": 4.1, "Hall_mobility_for_each_nm_of_path_cm2_V_s": 0.238}, "PBEsol": {"sign": "as of holes", "Hall_density_1e22_per_cm3": 14.9, "Hall_density_per_atom": 3.73, "Hall_mobility_for_each_nm_of_path_cm2_V_s": 0.259}, "LAK": {"sign": "as of holes", "Hall_density_1e22_per_cm3": 14.8, "Hall_density_per_atom": 3.7, "Hall_mobility_for_each_nm_of_path_cm2_V_s": 0.266}, "HSE06": {"sign": "as of holes", "Hall_density_1e22_per_cm3": 14.7, "Hall_density_per_atom": 3.68, "Hall_mobility_for_each_nm_of_path_cm2_V_s": 0.268}, "r²SCAN with spin–orbit coupling": {"sign": "as of holes", "Hall_density_1e22_per_cm3": 15.9, "Hall_density_per_atom": 3.98, "Hall_mobility_for_each_nm_of_path_cm2_V_s": 0.243}}, "by_band_in_r²SCAN_for_equal_paths": {"about": "The bands near the Fermi level, upwards in energy, but for those with next to no part. Two that a screw axis sticks together on a face of the zone count as one.", "bands": [{"percent_of_the_conductivity": 10.6, "part_of_the_mean_Hall_coefficient_1e-10_m3_C": 0.918}, {"percent_of_the_conductivity": 49.2, "part_of_the_mean_Hall_coefficient_1e-10_m3_C": 0.88}, {"percent_of_the_conductivity": 40.2, "part_of_the_mean_Hall_coefficient_1e-10_m3_C": -1.42}]}, "magnetoresistance": {"about": "The rise of the resistivity in a field, in % and to no finer than 0.001, for equal paths. It depends only on the field times the path. A mean is over fields and currents along x, y and z. These values have no lab check.", "transverse_mean": {"r²SCAN": {"100 T nm": 0.77, "1000 T nm": 24.0}, "PBEsol": {"100 T nm": 0.81, "1000 T nm": 24.0}, "LAK": {"100 T nm": 0.73, "1000 T nm": 24.0}, "HSE06": {"100 T nm": 0.74, "1000 T nm": 24.0}, "r²SCAN with spin–orbit coupling": {"100 T nm": 0.66, "1000 T nm": 24.0}}, "longitudinal_mean": {"r²SCAN": {"100 T nm": 0.18, "1000 T nm": 7.2}, "PBEsol": {"100 T nm": 0.19, "1000 T nm": 7.3}, "LAK": {"100 T nm": 0.19, "1000 T nm": 7.5}, "HSE06": {"100 T nm": 0.18, "1000 T nm": 7.4}, "r²SCAN with spin–orbit coupling": {"100 T nm": 0.17, "1000 T nm": 7.2}}, "in_r²SCAN_at_100_T_nm": {"field along x": {"current along x": 0.19, "current along y": 0.5, "current along z": 1.6}, "field along y": {"current along x": 0.5, "current along y": 0.19, "current along z": 1.6}, "field along z": {"current along x": 0.24, "current along y": 0.24, "current along z": 0.18}}}, "Fermi_surface": {"r²SCAN": {"rho_lambda_1e-16_ohm_m2": {"along a": 18.0, "along c": 13.1, "mean": 16.0}, "mean_speed_1e5_m_s": 7.74, "ballistic_conductance_1e15_S_m2": {"(001)": 0.527, "(100)": 0.439, "(110)": 0.427, "(101)": 0.455, "(111)": 0.442}}, "PBEsol": {"rho_lambda_1e-16_ohm_m2": {"along a": 18.3, "along c": 13.1, "mean": 16.2}, "mean_speed_1e5_m_s": 7.37, "ballistic_conductance_1e15_S_m2": {"(001)": 0.524, "(100)": 0.431, "(110)": 0.422, "(101)": 0.45, "(111)": 0.438}}, "LAK": {"rho_lambda_1e-16_ohm_m2": {"along a": 17.9, "along c": 12.8, "mean": 15.8}, "mean_speed_1e5_m_s": 7.85, "ballistic_conductance_1e15_S_m2": {"(001)": 0.536, "(100)": 0.442, "(110)": 0.431, "(101)": 0.46, "(111)": 0.445}}, "HSE06": {"rho_lambda_1e-16_ohm_m2": {"along a": 17.8, "along c": 12.9, "mean": 15.8}, "mean_speed_1e5_m_s": 8.93, "ballistic_conductance_1e15_S_m2": {"(001)": 0.535, "(100)": 0.445, "(110)": 0.431, "(101)": 0.461, "(111)": 0.445}}, "r²SCAN with spin–orbit coupling": {"rho_lambda_1e-16_ohm_m2": {"along a": 17.9, "along c": 13.5, "mean": 16.1}, "mean_speed_1e5_m_s": 7.58, "ballistic_conductance_1e15_S_m2": {"(001)": 0.514, "(100)": 0.439, "(110)": 0.426, "(101)": 0.454, "(111)": 0.44}}}, "at_0_K": {"Hall_coefficient_1e-10_m3_C": {"r²SCAN": {"equal_mean_free_paths": {"field along a": 0.878, "field along c": -0.892, "mean": 0.288}, "equal_relaxation_times": {"field along a": 2.54, "field along c": -0.837, "mean": 1.42}}}, "largest_change_of_a_component_with_finer_meshes_and_sheets_in_r²SCAN": {"equal_mean_free_paths": {"1e-10_m3_C": 0.001, "percent_of_the_largest_component": 0.1}, "equal_relaxation_times": {"1e-10_m3_C": 0.002, "percent_of_the_largest_component": 0.1}}}, "copper_calculated_likewise": {"Hall_coefficient_at_295_K_1e-10_m3_C": {"with_the_phonons'_scattering": {"r²SCAN": -0.399, "PBEsol": -0.389, "RPBE": -0.477}, "equal_mean_free_paths": {"r²SCAN": -0.357, "PBEsol": -0.358, "LAK": -0.35, "HSE06": -0.375}, "equal_relaxation_times": {"r²SCAN": -0.452, "PBEsol": -0.453, "LAK": -0.444, "HSE06": -0.472}}, "transverse_magnetoresistance_at_100_T_nm_percent": {"r²SCAN": 0.027, "PBEsol": 0.027, "LAK": 0.027, "HSE06": 0.028}}, "structure_in_r²SCAN": {"conventional_cell": {"lengths_A": [4.7432, 4.7432, 11.119], "angles_deg": [90.0, 90.0, 90.0]}, "primitive_vectors_A": [[-2.3716, 2.3716, 5.5595], [2.3716, -2.3716, 5.5595], [2.3716, 2.3716, -5.5595]], "fractional_sites": [["Ba", 0.0, 0.0, 0.0], ["Pd", 0.75, 0.25, 0.5], ["Pd", 0.25, 0.75, 0.5], ["Sb", 0.3644, 0.3644, 0.0], ["Sb", 0.6356, 0.6356, 0.0]]}, "notes_on_the_results": {"doubts": ["In HSE06 the program warned of a possible lower state, with a gap or unpaired spins, though true metals can get that warning too. None was searched for.", "In r²SCAN its bands' parts of the mean Hall coefficient for equal paths nearly cancel, so unequal scattering could change even its sign."]}, "run_times": ["r²SCAN relaxation of the crystal, with a search for lower electronic states, in our DFT code (5 atoms): 176 s on 32 vCPUs (AMD EPYC).", "r²SCAN Fermi sheets at 295 K, with their orbits in a magnetic field, in our DFT code (5 atoms): 124 s on 16 vCPUs (AMD EPYC).", "r²SCAN Fermi sheets at 0 K, with their orbits in a magnetic field, in our DFT code, 2 runs (5 atoms): 22 to 140 s each on 16 vCPUs (AMD EPYC, Intel Xeon).", "PBEsol Fermi sheets at 295 K, with their orbits in a magnetic field, in our DFT code (5 atoms): 180 s on 16 vCPUs (AMD EPYC 9755).", "LAK Fermi sheets at 295 K, with their orbits in a magnetic field, in our DFT code (5 atoms): 66 s on 16 vCPUs (AMD EPYC).", "HSE06 Fermi sheets at 295 K, with their orbits in a magnetic field, in our DFT code (5 atoms): 131 s on 16 vCPUs (Intel Xeon).", "r²SCAN with spin–orbit coupling Fermi sheets at 295 K, with their orbits in a magnetic field, in our DFT code (5 atoms): 64 s on 16 vCPUs (AMD EPYC 9R45)."]}